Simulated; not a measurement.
{"fragment": "TiI4", "formula": "TiI4", "covered_by": "Cl*, 14 in the cell, or 10.3 a nm²", "face": "C54-TiSi₂(111)", "about": "Part of a network of reactions for the thermal atomic layer deposition of TiSi2 on itself. The slab was cut from the crystal at rev-vdW-DF2's lattice (a = 4.805, b = 8.267, c = 8.541 Å), and is 6.9 Å thick, with its lowest 42% of atoms held and Si outermost. In rev-vdW-DF2 it had the lowest surface energy of 26 endings of 9 low-index faces that aren't polar, each in its smallest cell, at chemical potentials midway between those of the film's equilibria with its two neighbouring solids. In rev-vdW-DF2's tests of this slab with Cl, CO and an adatom, a finer k-mesh than the energies' moved an energy of adsorption by up to 0.01 eV (1.1%), a wider cell (where the site was the same) by 0.006 eV (0.5%), and more held layers by 0.04 eV (3.5%), where the percentages are of those energies' mean size. The film is taken to be this form of the crystal, though it may grow in another, or be amorphous.", "method": "Plane-wave PAW DFT in our DFT code. rev-vdW-DF2 made the structures and vibrations, from starts that learned potentials proposed, and r²SCAN+rVV10, optB88-vdW and RPBE are single points on those structures. optB88-vdW is close kin to rev-vdW-DF2, so their agreement shows little. RPBE has no dispersion, so it binds large fragments too weakly, to the slab and to each other. A star marks what is adsorbed. Energies are electronic, with no zero-point energy unless they say so. PET-MAD ran with D3 dispersion. The slab is Ti24Si48, with its lowest 30 atoms held, in a cell of 1.36 nm² by 27.5 Å, with a dipole correction. Its k-mesh is 2×2 shifted for structures and 3×3 for energies, which are extrapolated from a Gaussian smearing of 0.2 eV. Each energy had a search for lower electronic states. rev-vdW-DF2's also tested for a magnet, and the other methods have spin only where it found one. In a bond or a structure the slab's atoms are marked (s) and the layer's (l), and z is from the slab's highest atom under the layer alone. Atoms count as bonded within 1.22 times the sum of their covalent radii plus 0.1 Å, and hollows of different stacking aren't told apart. Wavenumbers are with the slab held still, so by the reduced mass the stretch of a bond to one of its atoms is too low, by up to about half where that atom is much the lighter. The layer is held still too, so the stretch of a heavy atom's bond to one of its light atoms can be several times too low. The layer's copies are spectators, and whatever the equation names is added to them. Every structure has that same count, which stay whole on the slab but are arranged anew, and its energy is taken against the layer alone, as its own search arranged it, which needn't be the lowest way. What is added can squeeze the spectators into the rest of a small cell, which can cost more than on a wide face at this coverage. Only a metal atom that is added, bare or in a complex, may bond to spectators, and not if one of its ligands is their like. Any other bond to one counts as another species, and so as another step. Whether such a layer would form, or last at a process's temperature, isn't tested here.", "the_layer_alone_in_rev-vdW-DF2": {"copies_by_their_bonds": {"Cl to 1 Si and 1 Ti": 6, "Cl to 1 Si": 6, "Cl to 1 Si and 2 Ti": 2}, "it_rebuilds_the_face": "It moves atoms of the slab by up to about 1.6 Å."}, "known_errors": ["Against 9 binding energies of H, O and small molecules on Ru, Rh and Ir, derived from measurements, the mean absolute error was 0.33 eV (29% of the mean size) in rev-vdW-DF2, 0.49 (43%) in r²SCAN+rVV10, 0.33 (29%) in optB88-vdW and 0.29 (25%) in RPBE. In rev-vdW-DF2, all of them were too strong. RPBE's error is mostly that of NH₃ and two alkanes, which it binds too weakly or not at all. In rev-vdW-DF2, 7 differences between them of over 0.2 eV (0.61 on average) were 25% off, and 100% had the right sign. So rev-vdW-DF2 missed our pass mark (0.2 eV and 25%, with differences under 50% off and 85% right in sign). Trends between faces are barely tested. No measured case had a halogen, a precursor or a large ligand, or was on Mo or a compound.", "In all 26 whole reactions that were checked against tabulated enthalpies (of metal halides, carbonyls and RuO₄), all four methods put the way from the gaseous precursor to the film too far uphill, by a mean 1.6 to 1.9 eV a molecule (47% to 57% of the mean size). Their spread doesn't show this error, and how it's shared among the steps is unknown.", "That check is of clean faces. Among spectators only two values were checked, water's binding among O on Ru and CO's barrier to burning among O on Rh (with 0.44 of a layer, against the measured 0.5), and the mean absolute error was 0.18 eV (20% of the mean size) in rev-vdW-DF2, 0.33 (37%) in r²SCAN+rVV10, 0.18 (21%) in optB88-vdW and 0.27 (30%) in RPBE. These are too few for a pass.", "A lower arrangement may exist. A fragment that is no step's reactant has seldom had such a start.", "Of 161 random states and tops on covered faces, a search twice as long from another seed found one lower by over 0.1 eV for 29 (18%), by 1.12 eV at most, and only a higher one for 25. It found one for 1 of the 2 that had none.", "In 14 random cases with no spin in the narrower cells, VASP's r²SCAN+rVV10 gave the saddles' heights over their two ends within 0.008 eV of this program's on average (1.0% of their mean size), and 0.04 eV at worst."], "search": "The learned potential PET-MAD relaxed 56 starts, and then 32 changes to the lowest. The starts brought the free molecule down onto the layer or into a hole in it, or took its poses from the clean face, so a lower form may lie behind a barrier. Some were set aside, as one of the slab's atoms left its site (16 starts); a spectator rose out of contact with the slab (6 starts); it broke up (2 starts); two spectators came within bonding distance (1 start). Another learned potential relaxed the lowest again. DFT relaxed 3 of the proposed structures.", "reaction": "TiI4(g) → TiI4*", "its_energy_eV": {"covered": {"rev-vdW-DF2": -0.58, "r²SCAN+rVV10": -0.61, "optB88-vdW": -0.79, "RPBE": 0.31, "range": "1.10 eV, 192% of their mean size (0.21 eV without RPBE)", "signs": "differ, but only by RPBE's"}, "clean": {"rev-vdW-DF2": -1.5, "r²SCAN+rVV10": -1.43, "optB88-vdW": -1.44, "RPBE": 0.15}}, "rise_from_the_clean_face_eV": {"rev-vdW-DF2": 0.91, "r²SCAN+rVV10": 0.83, "optB88-vdW": 0.65, "RPBE": 0.16, "range": "0.75 eV, 118% of their mean size (0.26 eV without RPBE)", "signs": "agree"}, "in_rev-vdW-DF2": {"bonded": "it lies clear of the slab", "bonded_on_the_clean_face": "Ti to 2 Si; I to 1 Si and 1 Ti (×2); I to 1 Si", "bonds_to_the_slab_Å": "none, and the nearest contact is 4.58 Å", "own_bonds_Å": {"Ti1–I2": 2.54, "Ti1–I3": 2.56, "Ti1–I4": 2.55, "Ti1–I5": 2.55}, "bader_charge_e": 0.05, "bader_charges_e": {"Ti1": 1.55, "I2": -0.36, "I3": -0.39, "I4": -0.36, "I5": -0.39}, "work_function_eV": {"the_layer_alone": 5.29, "with_it": 5.24}, "wavenumbers_cm-1": "6 11 12 19 22 24 51 51 63 63 65 156 312 317 322", "to_the_nearest_spectators_Å": ["I4–Cl(l) 3.66", "I2–Cl(l) 3.85", "I3–Cl(l) 3.92"], "structure_Å": "Ti1 0.00 0.00 4.79; I2 2.32 -1.00 4.49; I3 -1.69 -1.30 3.36; I4 0.06 2.44 4.06; I5 -0.69 -0.14 7.23; Cl(l) -0.35 2.84 0.44; Cl(l) 1.45 -3.27 1.50; Cl(l) -1.90 0.19 -0.25"}, "notes": ["TiI4* is bound differently on the clean face (Ti to 2 Si; I to 1 Si and 1 Ti (×2); I to 1 Si), so the two faces' values are of unlike states."], "doubts": ["Some of these results are doubtful; see the notes after them."], "notes_on_the_results": {"doubts": ["TiI4*, with the layer, moves an atom of the slab by about 1.92 Å, so it doesn't simply lie on the face as that was cut.", "On PET-MAD 9 of 56 starts of TiI4* broke up, so it may split where it reaches the slab, as most of those starts put it in a ready hole in the layer. Its state is only the lowest that stayed whole.", "In rev-vdW-DF2 2 of 5 starts of TiI4* on the clean face didn't stay as they were. The lowest of those became TiI3* + I*, 0.71 eV below the given state, which may be short-lived."]}, "run_times": ["a search for a fragment's layers with the learned potential PET-MAD (96 atoms): 2,036 s on 16 vCPUs (AMD EPYC).", "anneals by molecular dynamics, and relaxations with a learned potential, and not DFT (86 atoms): 77 s on one shared H100.", "relaxations with a learned potential, and not DFT, 2 runs (86 to 91 atoms): 2 s each on one shared H100.", "rev-vdW-DF2 relaxation of a slab in our DFT code, 8 runs (86 to 91 atoms): 74 to 369 s each on 16 vCPUs (AMD EPYC, Intel Xeon).", "rev-vdW-DF2 single point on a slab in our DFT code, with a search for lower electronic states, 6 runs (86 to 91 atoms): 25 to 278 s each on 16 vCPUs (AMD EPYC, Intel Xeon).", "a search for a fragment's poses with the learned potential PET-MAD (77 atoms): 637 s on 16 vCPUs (AMD EPYC).", "a search for a fragment's poses among spectators with the learned potential PET-MAD (91 atoms): 440 s on 16 vCPUs (AMD EPYC).", "r²SCAN+rVV10 single point on a slab in our DFT code, with a search for lower electronic states, 3 runs (86 to 91 atoms): 105 to 411 s each on 16 vCPUs (AMD EPYC, Intel Xeon).", "optB88-vdW single point on a slab in our DFT code, with a search for lower electronic states, 3 runs (86 to 91 atoms): 41 to 75 s each on 16 vCPUs (AMD EPYC, Intel Xeon).", "RPBE single point on a slab in our DFT code, with a search for lower electronic states, 3 runs (86 to 91 atoms): 41 to 83 s each on 16 vCPUs (AMD EPYC, Intel Xeon).", "rev-vdW-DF2 force constants of an adsorbate by finite differences in our DFT code (91 atoms): 568 s on 16 vCPUs (Intel Xeon)."]}